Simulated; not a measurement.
{"formula": "Y3Ru2Sn3", "space_group": "C2/m", "property": "optical response and colour of a metal", "method": {"name": "r²SCAN", "program": "dft", "known_error": "In our tests on 21 metals, its reflectance near 633 nm missed the measured one by 4 percentage points in the median, but by 19 to 28 in copper, TiN and AuAl₂, and in an earlier test by 38 in VN."}, "notes": ["The spectrum is that of independent particles, without local fields or spin–orbit coupling. The free electrons' damping isn't calculated, but taken as 0.1 eV. The transitions between bands are smeared by 0.1 eV, and their lifetimes, which would smooth peaks and dips, are left out.", "A reflectance is a flat surface's at normal incidence, and the colour is that of its mirror reflection in daylight. They and ε are means over polarisations. The film is free-standing and has that mean ε, and the sunlight is AM1.5G. The sphere is far smaller than the wavelength, and a value for a range is a mean over photon energy.", "The lowest plasmon is taken as the first energy at which ε₁ rises through zero with an ε₂ under 2, or under 5 if that zero is sharp. The strongest peak of energy loss can lie far higher. Over 8 eV ε₁ often grazes zero, so the plasmon can be many eV wide, and another zero could have counted. Its energy hasn't been tested against measurement."], "values": {"unscreened_plasma_energy_of_free_electrons_eV": 3.23, "least_unscreened_plasma_energy_over_polarisations_eV": 2.76, "polarisation_of_plasmon_and_onset": "in the direction in which the crystal conducts best", "lowest_plasmon_eV": 14.27, "interband_onset_eV": null, "reflectance_percent": {"450 nm": 49, "550 nm": 52, "633 nm": 53, "650 nm": 53}, "permittivity_at_633_nm": {"ε1": 0.65, "ε2": 20}, "interband_ε2": {"0.5 eV": 64, "0.75 eV": 45, "1 eV": 34, "1.25 eV": 25, "1.5 eV": 26, "2 eV": 20, "3 eV": 15, "5 eV": 7.5}, "colour_CIELAB": {"L*": 77, "a*": 0, "b*": 2, "C*": 2}, "sunlight_absorbed_by_an_opaque_piece_percent": 44, "daylight_through_a_10_nm_film_percent": 24, "width_of_hyperbolic_range_eV": 0.0, "absorption_of_a_small_sphere_in_water_um2_per_um3": {"400 to 700 nm": 15, "700 to 1350 nm": 5.4}, "mean_interband_ε2_from_800_to_2500_nm": 37}, "structure": {"cell": {"a": 15.948, "b": 4.688, "c": 5.167, "beta": 100.54}, "sites": [["Y", "2a", 0, 0, 0], ["Y", "4i", 0.1679, 0, 0.5821], ["Ru", "4i", 0.2091, 0, 0.1022], ["Sn", "2d", 0, 0.5, 0.5], ["Sn", "4i", 0.3639, 0, 0.9301]], "relaxed_in": "r²SCAN", "starting_structure": "a calculated one from the Alexandria database"}, "ground_state": {"method": "r²SCAN", "program": "dft", "energy_above_hull_meV_per_atom": 115, "magnetic_order": "none"}, "notes_on_the_results": {"notes": ["The free electrons' plasma energy is 3.23 eV (3.8 at 20° from a, 3.1 at 31° from c and 2.8 along b). The plasmon is given for light polarised in the direction in which the crystal conducts best. That polarisation's ε₁ first rises through zero at 1.33 eV, but with an ε₂ of 19 that is too damped to count as a plasmon. The lowest zero that is sharp, or has little loss, is the plasmon at 14.27 eV.", "For light polarised in the direction in which the crystal conducts best, the ε₂ of the transitions between bands is already over 1 at 0.3 eV, the lowest energy that is looked at, so no onset is given. A clear window, in which it stays under 1 just above the plasmon, is looked for only where the plasmon lies under 5 eV.", "At 633 nm, by axis, ε is −1.5 + 19i at 47° from a, 1.3 + 22i at 37° from c and 2.2 + 18i along b. Depending on the polarisation, the reflectance runs from 50 to 55%, a contrast of 5 points.", "The absorption of a small sphere of it in water has no strong, clear peak between 0.5 and 5 eV, but rises to 70 μm² per μm³ by 5 eV. The sphere's plasmon needs ε₁ near −3.5 and a small ε₂.", "From 1.43 eV to 2.62 eV, ε₁ is negative for one polarisation and positive for another, and that is the widest of several such stretches. But to count as hyperbolic it has to be larger in size than ε₂ in both, and no such range is 0.05 eV wide. Within that stretch it comes nearest at 1.67 eV, where ε is −3.8 + 25i at 28° from c and 3.2 + 22i at 18° from a."]}, "run_times": {"this_property": ["r²SCAN single point with independent-particle optics (8 atoms, 336 k-points, 168-point k-mesh for the optics, 133 bands, k·p interpolation between the k-points): 57 s on 4 vCPUs (AMD EPYC)."]}}